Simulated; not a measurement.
{"reaction": "WCl2(OiPr)4 → WCl2(OiPr)3 + OiPr", "what": "Loss of OiPr from dichlorotetraisopropoxotungsten as a radical, in the gas", "ligands": {"OiPr": "isopropoxo"}, "about": "Each species is calculated as one uncharged molecule in vacuum, in its lowest form found, whatever its form in a real solid, liquid or vapour. Molecules are chosen to fill series, and some have never been made.", "series": ["Loss of X from WCl2X4 as a radical, in the gas", "Loss of OiPr from W(OiPr)ₙCl₆₋ₙ as a radical, in the gas"], "method": {"program": "The DFT code, in Gaussian basis sets, with all electrons and scalar relativity (X2C).", "structures": "Shapes, conformers and spins were searched with the learned potential OrbMol-v2. The lowest few of each spin were then relaxed in PBE0-D3(BJ), which also gave the harmonic vibrations. That used x2c-TZVPPall on C and H, and the energies' basis on other atoms.", "energies": "Single points on those structures, each with a search for lower electronic states, in x2c-TZVPPall (quadruple zeta from K on) with added diffuse functions, and with no counterpoise correction. Open shells are unrestricted, and so is a singlet where that lowers it. Each species has the spin that is lowest in ωB97M-V, which is the main method. ωB97M(2) is a double hybrid. Its second-order term can fail badly for a partly filled d shell, above all in the first row.", "thermal_terms": "An ideal gas at 1 bar, of rigid rotors with PBE0-D3(BJ)'s unscaled harmonic vibrations. The entropy of modes under about 100 cm⁻¹ is damped by Grimme's formula. Only one conformer counts, so entropies and free energies of floppy molecules are rough. All the methods share these terms, and the spin–orbit shift.", "charges_and_bond_orders": "Intrinsic charges and spin populations come from the DFT code's own form of intrinsic atomic orbitals, and bond orders are Wiberg–Mayer indices in similar orbitals.", "spin_orbit_coupling": "Its shift is that of self-consistent two-component PBE0, in a triple-zeta basis with spin–orbit core potentials on heavy atoms. A light degenerate radical has its first-order lowering instead, and a free F, Cl or Br atom has its hydride's shift plus that lowering (an atom's from the DFT code's built-in PBE atom)."}, "check_against_measurements": "This reaction counts as unchecked, as the check had too few cases like it. On 30 measured transition metals' bond enthalpies (nearly all to F, Cl or methyl, and none of them to Zr or Hf), ωB97M-V is off by a mean of 18 kJ/mol (4.8%), and passes the marks that were set beforehand.", "check_of_the_search": "Of 139 random reactions that were searched again, with 2.5 times the effort and other random starts, 0 of 263 species and 2 of 32 saddles came out over 4 kJ/mol lower. The largest fall in a barrier was 41 kJ/mol (13%). The reaction enthalpies moved by a mean of 0.1 kJ/mol (0.04%). That leaves out 1 whose repeat hadn't ended.", "products_less_reactants": {"enthalpy_at_298_K_kJ_per_mol": {"ωB97M-V": 307.9, "PBE0-D3(BJ)": 308.2, "r²SCAN-D4": 330.9, "ωB97M(2)": 338.0}, "agreement": "The 4 values agree on its sign. They span 30 kJ/mol, or 10% of ωB97M-V's.", "its_parts_kJ_per_mol": {"ωB97M-V electronic energy": 322.7, "spin–orbit shift": -2.8, "PBE0-D3(BJ) zero-point energy": -13.3, "heating to 298 K": 1.3}, "PBE0-D3(BJ)_entropy_at_298_K_J_per_mol_K": 212, "ωB97M-V_Gibbs_energy_at_1_bar_kJ_per_mol": {"298 K": 245, "500 K": 200, "700 K": 155}, "D3(BJ)_dispersion's_part_of_PBE0's_value_kJ_per_mol": 27.8}, "the_broken_bond_in_PBE0-D3(BJ)": {"ligand": "OiPr", "distances_Å": {"W–O": 1.848}, "bond_order": 1.01, "relaxed_force_constant_N_per_m": 412, "ligand's_intrinsic_charge_e": -0.22, "ligand's_Bader_charge_e": -0.46, "electronic_energy_to_part_the_unrelaxed_fragments_kJ_per_mol": 445, "their_relaxation_afterwards_kJ_per_mol": {"the rest": -116, "the ligand": -6}}, "repeat_with_ωB97M-V's_structures": {"reaction": {"enthalpy_at_298_K_kJ_per_mol": {"ωB97M-V": 308.5, "PBE0-D3(BJ)": 308.5, "r²SCAN-D4": 330.9, "ωB97M(2)": 338.8}, "change_from_the_first_kJ_per_mol": {"ωB97M-V electronic energy": 0.1, "zero-point energy": 0.4}}}, "ceilings_on_the_rate": {"method": "A rough ceiling, as no path was searched: the equilibrium constant, times the rate at which the two products would rejoin if every collision of hard spheres 5 Å across did so, and at most kT/h. A barrier to rejoining, a change of spin or the need to line up makes the real rate lower, perhaps by powers of ten. It's the forward rate alone, in the high-pressure limit, so a small molecule at a reactor's pressure can be far slower, and a surface far faster. The rates aren't checked against measurements, and an error of 10 kJ/mol changes one 8-fold at 300 °C. The methods share their entropies, whose error can be tenfold too, and isn't in the spread.", "200 °C": {"log10_of_the_rate_per_s": {"ωB97M-V": -13.0, "PBE0-D3(BJ)": -13.0, "r²SCAN-D4": -15.5, "ωB97M(2)": -16.3}, "spread_across_methods_in_powers_of_ten": 3.3, "in_ωB97M-V": {"set_by": "the products' parting", "ΔH_kJ_per_mol": 306, "log10_of_the_prefactor_of_exp(−ΔH/RT)_per_s": 20.8}}, "300 °C": {"log10_of_the_rate_per_s": {"ωB97M-V": -7.0, "PBE0-D3(BJ)": -7.1, "r²SCAN-D4": -9.1, "ωB97M(2)": -9.8}, "spread_across_methods_in_powers_of_ten": 2.7, "in_ωB97M-V": {"set_by": "the products' parting", "ΔH_kJ_per_mol": 305, "log10_of_the_prefactor_of_exp(−ΔH/RT)_per_s": 20.8}}, "400 °C": {"log10_of_the_rate_per_s": {"ωB97M-V": -2.9, "PBE0-D3(BJ)": -2.9, "r²SCAN-D4": -4.7, "ωB97M(2)": -5.2}, "spread_across_methods_in_powers_of_ten": 2.3, "in_ωB97M-V": {"set_by": "the products' parting", "ΔH_kJ_per_mol": 304, "log10_of_the_prefactor_of_exp(−ΔH/RT)_per_s": 20.7}}}, "species": [{"species": "WCl2(OiPr)4", "name": "dichlorotetraisopropoxotungsten", "formula": "C12H28Cl2O4W", "spin": "singlet", "starts_relaxed": {"by the learned potential": 76, "by DFT, until clearly higher": 3}, "in_PBE0-D3(BJ)": {"bonds_to_the_centre": [{"ligand": "Cl", "count": 2, "distances_Å": {"W–Cl": 2.416}, "bond_order": 0.63, "relaxed_force_constant_N_per_m": 138, "ligand's_intrinsic_charge_e": -0.49}, {"ligand": "OiPr", "count": 4, "distances_Å": {"W–O": 1.843}, "bond_order": 1.0, "relaxed_force_constant_N_per_m": 425, "ligand's_intrinsic_charge_e": -0.21}], "angles_degrees": {"Cl–W–Cl": [86], "Cl–W–O": [85, 89, 174], "O–W–O": [92, 96, 97, 167]}, "centre's_charge_e": {"intrinsic": 1.84, "Bader": 3.06}, "dipole_moment_D": 3.28, "highest_filled_level_eV": -7.54, "orbital_gap_eV": 5.07, "zero_point_energy_kJ_per_mol": 1042.8, "entropy_at_298_K_J_per_mol_K": 745, "strongest_harmonic_infrared_bands_[cm⁻¹,km/mol]": [[615, 171], [885, 166], [1012, 504], [1023, 755], [1140, 601]], "atoms_Å": "W 0.000 0.000 0.000; Cl 1.841 -0.135 -1.559; Cl -1.396 -0.721 -1.835; C 3.482 1.010 1.713; C 2.415 -0.050 1.865; C 2.162 -0.457 3.300; O 1.201 0.454 1.322; H 4.437 0.634 2.084; H 3.598 1.278 0.663; H 3.215 1.903 2.281; H 2.685 -0.931 1.274; H 1.864 0.408 3.895; H 3.071 -0.879 3.732; H 1.373 -1.207 3.352; C -2.869 1.840 2.011; C -2.796 0.754 0.961; C -3.848 -0.318 1.121; O -1.515 0.140 1.040; H -2.076 2.573 1.859; H -2.766 1.413 3.010; H -3.831 2.352 1.949; H -2.873 1.198 -0.037; H -3.769 -0.787 2.103; H -4.844 0.119 1.023; H -3.727 -1.081 0.352; C 1.850 -3.585 -0.025; C 0.497 -3.028 -0.409; C -0.652 -3.952 -0.070; O 0.299 -1.803 0.273; H 2.639 -2.882 -0.296; H 2.030 -4.523 -0.552; H 1.895 -3.778 1.049; H 0.482 -2.796 -1.478; H -0.669 -4.166 1.000; H -0.543 -4.894 -0.611; H -1.600 -3.495 -0.355; C -1.557 3.046 -2.140; C -0.189 2.454 -1.878; C 0.900 3.493 -1.738; O -0.243 1.701 -0.680; H -1.542 3.620 -3.068; H -1.848 3.713 -1.326; H -2.300 2.254 -2.238; H 0.070 1.752 -2.677; H 1.857 3.012 -1.537; H 0.671 4.181 -0.922; H 0.987 4.068 -2.662"}}, {"species": "WCl2(OiPr)3", "name": "dichlorotriisopropoxotungsten", "formula": "C9H21Cl2O3W", "spin": "doublet", "⟨S²⟩_in_ωB97M-V": 0.753, "starts_relaxed": {"by the learned potential": 72, "by DFT, until clearly higher": 3}, "in_PBE0-D3(BJ)": {"bonds_to_the_centre": [{"ligand": "Cl", "count": 1, "distances_Å": {"W–Cl": 2.328}, "bond_order": 0.76, "relaxed_force_constant_N_per_m": 210, "ligand's_intrinsic_charge_e": -0.42}, {"ligand": "Cl", "count": 1, "distances_Å": {"W–Cl": 2.396}, "bond_order": 0.64, "relaxed_force_constant_N_per_m": 154, "ligand's_intrinsic_charge_e": -0.48}, {"ligand": "OiPr", "count": 1, "distances_Å": {"W–O": 1.859}, "bond_order": 1.04, "relaxed_force_constant_N_per_m": 447, "ligand's_intrinsic_charge_e": -0.27}, {"ligand": "OiPr", "count": 2, "distances_Å": {"W–O": 1.831}, "bond_order": 1.06, "relaxed_force_constant_N_per_m": 448, "ligand's_intrinsic_charge_e": -0.23}], "angles_degrees": {"Cl–W–Cl": [175], "Cl–W–O": [86, 92, 93], "O–W–O": [110, 139]}, "centre's_charge_e": {"intrinsic": 1.63, "Bader": 2.64}, "centre's_intrinsic_spin_population": 0.85, "dipole_moment_D": 2.87, "highest_filled_level_eV": -5.44, "orbital_gap_eV": 3.03, "zero_point_energy_kJ_per_mol": 781.5, "entropy_at_298_K_J_per_mol_K": 657, "strongest_harmonic_infrared_bands_[cm⁻¹,km/mol]": [[608, 148], [1000, 306], [1023, 521], [1136, 229], [1193, 127]], "atoms_Å": "W 0.000 0.000 0.000; Cl -0.006 -1.821 1.451; Cl 0.212 1.894 -1.452; C -3.851 -0.331 -1.568; C -2.747 0.609 -1.139; C -3.245 1.753 -0.285; O -1.811 -0.167 -0.383; H -4.358 -0.746 -0.695; H -4.584 0.204 -2.175; H -3.447 -1.155 -2.157; H -2.232 1.006 -2.018; H -3.717 1.370 0.622; H -2.419 2.409 -0.004; H -3.978 2.346 -0.836; C 2.006 -2.027 -3.072; C 1.971 -0.749 -2.264; C 3.305 -0.395 -1.646; O 0.999 -0.903 -1.240; H 1.018 -2.255 -3.472; H 2.332 -2.863 -2.451; H 2.702 -1.921 -3.905; H 1.624 0.084 -2.886; H 3.631 -1.184 -0.965; H 4.060 -0.273 -2.424; H 3.232 0.544 -1.095; C 2.265 2.326 1.953; C 0.773 2.448 1.736; C 0.027 2.935 2.958; O 0.245 1.181 1.375; H 2.686 3.295 2.225; H 2.758 1.985 1.041; H 2.477 1.617 2.755; H 0.580 3.110 0.884; H 0.370 3.935 3.229; H -1.044 2.977 2.761; H 0.200 2.267 3.803"}}, {"species": "OiPr", "name": "isopropoxyl radical", "formula": "C3H7O", "smiles": "CC(C)[O]", "spin": "doublet", "⟨S²⟩_in_ωB97M-V": 0.754}], "run_times": ["search over shapes, conformers and spins, with the learned potential OrbMol-v2, 3 runs (11 to 47 atoms): 14 to 1,966 s each on 4 vCPUs (AMD EPYC, Intel Xeon).", "PBE0-D3(BJ) relaxations and vibrations, in the DFT code (47 atoms): 1,304 s on 32 vCPUs (AMD EPYC).", "single points in four functionals, with PBE0's charges and bond orders, in the DFT code, 2 runs (47 atoms): 301 to 392 s each on 32 vCPUs (AMD EPYC).", "PBE0-D3(BJ) relaxations and vibrations, in the DFT code (36 atoms): 7,148 s on 16 vCPUs (AMD EPYC).", "single points in four functionals, with PBE0's charges and bond orders, in the DFT code, 2 runs (36 atoms): 657 to 954 s each on 16 vCPUs (AMD EPYC, Intel Xeon).", "PBE0-D3(BJ) relaxations and vibrations, in the DFT code (11 atoms): 35 s on 4 vCPUs (AMD EPYC).", "single points in four functionals, with PBE0's charges and bond orders, in the DFT code, 2 runs (11 atoms): 49 to 114 s each on 4 vCPUs (AMD EPYC, Intel Xeon).", "PBE0 single points without and with spin–orbit coupling, in the DFT code, 2 runs (36 to 47 atoms): 69 to 287 s each on 16 vCPUs (AMD EPYC).", "PBE0 single points without and with spin–orbit coupling, in the DFT code (11 atoms): 33 s on 4 vCPUs (AMD EPYC).", "PBE0-D3(BJ) single points of the two unrelaxed fragments, in the DFT code (36 atoms): 58 s on 16 vCPUs (Intel Xeon).", "ωB97M-V relaxation and vibrations, in the DFT code, 2 runs (36 to 47 atoms): 1,577 to 2,480 s each on 32 vCPUs (AMD EPYC, Intel Xeon).", "ωB97M-V relaxation and vibrations, in the DFT code (11 atoms): 147 s on 8 vCPUs (AMD EPYC)."]}